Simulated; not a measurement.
{"formula": "Mn6CoRu", "space_group": "Cmmm", "property": "magnetocrystalline anisotropy and orbital moments", "method": {"name": "r²SCAN with spin–orbit coupling, in the projected form, by second variation, summed by tetrahedra, without the spins' canting", "program": "dft", "known_error": "On 20 ferromagnetic metals in our tests, given their measured structures and orders, it had the measured easy direction for 16 and the anisotropy constant within a factor of two for 10, but another order can reverse its sign. r²SCAN has no unique form for spins that can tilt. On 60 random magnets with small cells, in the DFT code but with smearing, older PAW data and coarser k-meshes, the spin–orbit part in its multicollinear form, which we trust less, differed from the projected form's by a median of 21%, and had the other sign for 6."}, "notes": ["These values belong to the calculated collinear order, which may well not be the real one, and another order would have others.", "The anisotropy field is 2K/M, the magnetic hardness is √(K/μ₀M²), and the bound on the energy product is for a coercivity as large as that field.", "The anisotropy is for 0 K, and includes the dipolar energy. We haven't tested the orbital moments against measurements.", "The remaining notes are on the crystal's structure and ground state.", "r²SCAN puts the magnetic metals Cr, Fe and Co too low in energy beside many of their compounds, so one that has been made can seem unstable, most of all where that element is among its competing phases.", "r²SCAN can give a metal moments that are too large, or that the real one lacks, and can choose the wrong order.", "r²SCAN's large moments on Mn made several metals' volumes over 5% too large in our tests."], "values": {"anisotropy_constant_MJ_per_m3": 0.41, "anisotropy_energy_meV_per_magnetic_atom": 0.04, "easy_axis": "a", "hard_axis": "c", "direction_is_clear_of_the_k_point_error": true, "anisotropy_field_T": 1.1, "magnetic_hardness_parameter": 0.75, "bound_on_the_energy_product_kJ_per_m3": 186, "spin_magnetisation_T": 0.97, "orbital_moments_μB": {"spins along a": {"Mn1": 0.011, "Mn2": 0.012, "Mn3": 0.013, "Co": 0.054, "Ru": 0.005}, "spins along b": {"Mn1": 0.006, "Mn2": 0.015, "Mn3": 0.01, "Co": 0.052, "Ru": 0.0}}}, "structure": {"cell": {"a": 6.682, "b": 8.035, "c": 4.012}, "sites": [["Mn", "4e", 0.25, 0.25, 0], ["Mn", "4h", 0.2329, 0, 0.5], ["Mn", "4j", 0, 0.2603, 0.5], ["Co", "2a", 0, 0, 0], ["Ru", "2b", 0.5, 0, 0]], "relaxed_in": "r²SCAN", "starting_structure": "a calculated one from the Alexandria database"}, "ground_state": {"method": "r²SCAN", "program": "dft", "energy_above_hull_meV_per_atom": 23, "magnetic_order": "ferrimagnetic"}, "notes_on_the_results": {"notes": ["In the calculated order, spins are parallel out to 2.54 Å, and opposed in all of the Mn2–Mn3 pairs at 2.61 Å and in all of the Mn1–Mn3 pairs at 2.61 Å. An element's sites are numbered as they come in the structure. The real crystal's pattern can be another.", "Spin–orbit coupling is added to the collinear state by second variation. In r²SCAN the spin moments within atomic spheres are Mn1 3.59, Mn2 3.55, Mn3 −3.65, Co 1.66, Ru 0.34 μB. The magnetic atoms are taken to be those of Mn1, Mn2, Mn3 and Co.", "The easiest direction is a. Spins along b cost 0.0397 meV per magnetic atom more, and along c, the hardest, 0.0819. The barrier between the first two is K = 0.41 MJ/m³, to within about 0.03 from the k-points and how they are summed.", "In meV per magnetic atom, the energy along b less that along a is made of +0.060 from spin–orbit coupling in second variation with smearing, +0.002 from removing the smearing and −0.023 from the dipolar fields between the atoms (without a sample's shape). Half the change in each element's spin–orbit energy is Mn +0.045, Co +0.020, Ru −0.006. That splits what two elements cause together equally between them, and would add up to the first part if second order were exact.", "Orbital moments are means over a site's atoms, projected on orthogonalised (Löwdin) atomic orbitals, in second variation, and positive where parallel to the atom's spin.", "The dipolar part is summed over the spin density of the run without spin–orbit coupling. It leaves out each atom's field on itself, taking an atom to be all the points that lie nearest to it.", "In its projected form, r²SCAN sees the spin density only along the direction that is being tested, so a tilt of the spins away from that direction has no exchange field. Symmetry lets the spins cant when they lie along some of these directions. The projected form leaves out the energy of that canting, which can exceed the whole anisotropy, and reverse its sign.", "The finest k-mesh has 3,528 points. The directions' energies are summed on it by tetrahedra, which have no smearing but converge more slowly with the k-mesh. The density, the spin and orbital moments and the elements' shares have a Gaussian smearing of 0.1 eV. The PAW data and the cutoff, of 561 eV, are the defaults of the DFT code."]}, "run_times": {"this_property": ["r²SCAN single point (8 atoms, 441 k-points, spin-polarised): 27 s on 4 vCPUs (Intel Xeon).", "NumPy and SciPy, dipolar sum over the spin density: 4 s on 4 vCPUs (Intel Xeon).", "r²SCAN single point with force-theorem magnetic anisotropy, continued from the converged state (8 atoms, 441 k-points, 3,528-point k-mesh for the non-self-consistent bands, spin-polarised): 4.4 min on 4 vCPUs (Intel Xeon).", "Together these used 20 vCPU-minutes."]}}